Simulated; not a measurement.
{"formula": "Au4InSn3", "space_group": "P2/c", "property": "orbital make-up of the electronic states", "method": {"name": "r²SCAN, with Löwdin's projections of the states", "program": "our DFT code", "known_error": "In our tests on 61 crystals, our DFT code and VASP agreed within 0.05 eV on a centre and 1 point on a share nine times in ten, but another choice of orbitals often changes a share by 10 to 60% of itself, and typically moves a centre by 0.1 eV, or by 0.3 for an early metal's d and 0.7 for a metal's p."}, "notes": ["Our DFT code projects the states on free atoms' orbitals, made orthogonal by Löwdin's method, and our own script averages over energy, so counts and shares are approximate.", "A shell's centre is the mean energy of the middle 80% of its filled states, over all its element's atoms, and its marks are the means around their 10% and 90% points. Its count includes its share of the bonds, so a formally empty shell has one too.", "Energies are from the Fermi level, and states are counted down to −12 eV, or −17 for In 5s, In 5p, Sn 5s and Sn 5p. A shell may have gaps between its marks, so its centre is a mean and needn't be a level. Weight in a distant band can pull a mark far out, and the centre too.", "Densities of states are of both spins, and are converged to about 5%, except beside narrow peaks and in dips. Those at the Fermi level are averaged over about 0.1 eV, so beside a steep edge they take in its tail.", "The rest of the states lies in shells that aren't named, such as most elements' outer s, or in no orbital, as between the atoms. Most metals' empty p shells aren't projected on, so their neighbours' counts and shares take in part of that weight.", "These states are calculated without spin–orbit coupling, which would split Au 5d, In 5p and Sn 5p."], "structure": {"cell": {"a": 6.994, "b": 8.314, "c": 6.785, "beta": 111.35}, "sites": [["Au", "4g", 0.2496, 0.125, 0.5005], ["Au", "4g", 0.2505, 0.3748, -0.0004], ["In", "2e", 0, 0.8755, 0.25], ["Sn", "2e", 0, 0.3745, 0.25], ["Sn", "2f", 0.5, 0.1245, 0.25], ["Sn", "2f", 0.5, 0.6256, 0.25]], "relaxed_in": "r²SCAN", "starting_structure": "a calculated one from the Alexandria database"}, "values": {"filled_shells": {"Au 5d": {"electrons_per_atom": 9.6, "centre_eV": -4.85, "lower_mark_eV": -5.9, "upper_mark_eV": -3.8}, "In 5s": {"electrons_per_atom": 1.5, "centre_eV": -5.16, "lower_mark_eV": -7.7, "upper_mark_eV": -1.0}, "In 5p": {"electrons_per_atom": 1.9, "centre_eV": -3.72, "lower_mark_eV": -7.7, "upper_mark_eV": -0.5}, "Sn 5s": {"electrons_per_atom": 1.7, "centre_eV": -6.98, "lower_mark_eV": -9.5, "upper_mark_eV": -1.6}, "Sn 5p": {"electrons_per_atom": 2.5, "centre_eV": -3.47, "lower_mark_eV": -6.7, "upper_mark_eV": -0.4}}, "states_at_the_fermi_level_per_eV_per_atom": 0.41, "mean_states_per_eV_per_atom_in_ranges_from_the_fermi_level": {"−1.5 to 0 eV": 0.37, "−0.3 to 0 eV": 0.42, "0 to 0.3 eV": 0.42, "0 to 1.5 eV": 0.41}, "shares_at_the_fermi_level_percent": {"Sn 5p": 54, "In 5p": 13, "Au 5d": 10, "Sn 5s": 7, "In 5s": 4, "the rest": 12}, "states_at_the_fermi_level_per_eV_per_atom_of_its_element": {"Au 5d": 0.084, "In 5s": 0.13, "In 5p": 0.43, "Sn 5s": 0.072, "Sn 5p": 0.59}}, "ground_state": {"method": "r²SCAN", "program": "our DFT code", "energy_above_hull_meV_per_atom": 51, "magnetic_order": "none"}, "notes_on_the_results": {"notes": ["Within 1.5 eV of the Fermi level the density of states, per eV and atom and averaged over about 0.1 eV, is highest (0.45) at +0.50 eV. Within 1.5 eV of the Fermi level it is lowest (0.32) at −1.00 eV."]}, "run_times": {"this_property": ["Our DFT code, r²SCAN single point with density of states (16 atoms, 180 k-points, 880-point k-mesh for the density of states): 69 s on 16 vCPUs (AMD EPYC)."]}}